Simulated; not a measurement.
{"formula": "YCuO2", "space_group": "P6_3/mmc", "property": "point defect", "of": {"defect": "Dy on Y's site"}, "method": {"name": "HSE06 supercell at one k-point, with the atoms held where r²SCAN left them after a search in PBEsol, and corrected for its size, with the 4f electrons of Dy held in the core, as many as Dy³⁺ has", "program": "VASP 6.6.1, with our DFT code for the band gap and the permittivities, and pydefect 0.10.1 for the correction", "known_error": "This sort of defect wasn't checked systematically, but donors' levels deeper than 0.1 eV were 0.3 eV from measured ones on average, and anion vacancies' 0.5 eV; any level at which the 4f shell of Dy gains or loses an electron is missing, and so is any charge that needs one."}, "notes": ["Charges from +2 to −2 were calculated, in a supercell of 72 atoms whose images lie 10.6 Å apart. There, at one mean-value k-point, away from Γ, VASP relaxed 13 defect structures with PBEsol, and then, with r²SCAN, the best at each charge that the defect held. A relaxation stops, often at its first step in the second functional, once it is predicted to gain under 4 meV more in the first or 8 meV in the second, and that gain is counted. One that runs out of steps may have up to 50 meV left. The size correction (after Kumagai and Oba) uses a static permittivity of 7.7 to 11.6 by axis.", "The 4f electrons of Dy are held in the core, so any band edge, level or trapping that they would bring is left out.", "An electron that might trap itself beside it wasn't sought. Only the nearest neighbours are listed, so longer bonds may be left out.", "The remaining notes are on the crystal's structure and ground state.", "r²SCAN binds monovalent Cu in oxides too weakly against divalent Cu and the metal, by about 0.1 eV for each Cu atom in our test against measurement. So it makes Cu₂O unstable against CuO and Cu, though the real one is stable.", "r²SCAN puts Cu's and Ag's filled d levels too high, so such a compound's gap is typically 0.8 to 1.5 eV too narrow, and can close."], "caution": "Some of these results are doubtful; see the notes after them.", "values": {"host_band_gap_eV": 3.95, "stable_charges": null, "transition_levels": [{"charges": "0/-2", "above_valence_band_eV": null, "below_conduction_band_eV": null}]}, "structure": {"cell": {"a": 3.533, "c": 11.329}, "sites": [["Y", "2a", 0, 0, 0], ["Cu", "2c", "1/3", "2/3", 0.25], ["O", "4f", "1/3", "2/3", 0.0904]], "relaxed_in": "r²SCAN", "starting_structure": "a calculated one from the Materials Project"}, "ground_state": {"method": "r²SCAN", "program": "our DFT code", "energy_above_hull_meV_per_atom": 20, "magnetic_order": "none"}, "notes_on_the_results": {"notes": ["VASP then ran HSE06 on four of the defect's structures and on the perfect cell, with the atoms held. Those are the states that were stable in r²SCAN or might become so, and the hybrid hasn't tested any other charge. The valence-band top is the perfect cell's highest level, moved by r²SCAN's step from its k-point to the true top, and the gap of 3.9 eV is HSE06's by our DFT code.", "The study in r²SCAN has these doubts. At a charge of −2, but for the move of the conduction-band bottom to HSE06's, electrons are bound hardly more deeply than in the perfect crystal, if at all, and may lie on the host. So that charge isn't counted. A hole traps itself beside it by 0.21 eV, and in the perfect crystal by 0.19 eV, so the defect hardly binds it, and the energy and levels at a charge of +1 aren't counted. Whether a charge more negative than 0 is stable isn't known, since that turns on an energy that this method can't give. The hybrid ran only on its structures, so a level beside a charge of +1 and −2 isn't settled here either.", "As the Fermi level rises through the gap, the defect's charge seems to go from 0 to −2. (0/−2) isn't settled, and came out 3.34 eV above the valence-band top and 0.60 eV below the conduction-band bottom. It takes more than one electron at once (negative U), and there the charge −1 lies 0.37 eV higher. No positive state was found to be stable in the gap (though the crossing (+1/0) lies only 0.08 eV inside the valence band).", "Counting from the valence-band top, the study from r²SCAN's energies, in the same gap, has (+1/0) at 0.21 eV; (0/−2) at 3.19 eV. That study's energy at a charge of +1 isn't plain r²SCAN's, whose self-interaction tends to spread a carrier. The trapped hole's energy is taken from its orbital, as calculated in the same structure without that carrier. Not all of that study's levels are settled.", "At a charge of 0, it has 6 O at 2.28 Å, where Y had 6 O at 2.28 Å. At a charge of −2, it has 6 O at 2.21 to 2.31 Å, where Y had 6 O at 2.28 Å.", "At a charge of +1, HSE06 leaves a force of 0.7 eV/Å, net of any in the perfect cell, on an atom of a localised state that misses being stable by 0.08 eV, so that state might gain up to some tenths of an eV by relaxing.", "HSE06 often makes so wide a gap too narrow, by a few tenths of an eV or, in the widest, by over 2 eV, so levels may lie further from one edge or both than is given, and one just inside the true gap may be missed."]}, "run_times": {"this_property": ["Our DFT code, r²SCAN single point (8 atoms, 98 k-points): 5 s on 4 vCPUs (Intel Xeon 6975P-C).", "Our DFT code, HSE06 single point with band energies (8 atoms, 98 k-points, bands at 2 k-points): 18 s on 16 vCPUs (AMD EPYC).", "Our DFT code, r²SCAN single point with band energies (8 atoms, 192 k-points, bands at 4 k-points): 6 s on 4 vCPUs (AMD EPYC).", "Our DFT code, r²SCAN DFPT Γ-point phonons, permittivity and Born charges with their ground state (8 atoms, 98 k-points, further k-points of its own for the field's response): 65 s on 4 vCPUs (Intel Xeon Platinum 8259CL).", "pydefect, finite-size charge corrections, 20 runs: 2 to 6 s each on 4 vCPUs (AMD EPYC), summing to 58 s.", "Its runs, timed or not, include those on the perfect crystal, and the semilocal search for the defect's structures."]}}